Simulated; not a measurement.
{"formula": "Au4Sn2GeBi", "space_group": "I4/mmm", "property": "electric field gradients and quadrupole couplings", "method": {"name": "r²SCAN", "program": "dft", "known_error": "These runs use's own PAW data, which differ from the ground state's."}, "notes": ["Spin–orbit coupling is left out, which can move the gradients at and beside Au, Sn and Bi. In our tests it moved some heavy elements' by next to nothing, and Bi's in Bi₂Se₃ by over half."], "values": {"sites": {"Au1": {"Vzz_1e21_V_per_m2": 6.93, "asymmetry": 0.76, "isotope": "197Au", "quadrupole_coupling_size_MHz": 91.6, "highest_NQR_line_MHz": 50.0}, "Au2": {"Vzz_1e21_V_per_m2": -3.42, "asymmetry": 0.0, "isotope": "197Au", "quadrupole_coupling_size_MHz": 45.2, "highest_NQR_line_MHz": 22.6}, "Sn": {"Vzz_1e21_V_per_m2": -2.79, "asymmetry": 0.0}, "Ge": {"Vzz_1e21_V_per_m2": -8.98, "asymmetry": 0.0, "isotope": "73Ge", "quadrupole_coupling_size_MHz": 42.6, "highest_NQR_line_MHz": 7.09}, "Bi": {"Vzz_1e21_V_per_m2": 20.1, "asymmetry": 0.0, "Vzz_axis": "along c (towards a neighbouring Au)", "isotope": "209Bi", "quadrupole_coupling_size_MHz": 205, "highest_NQR_line_MHz": 34.1}}}, "structure": {"cell": {"a": 5.699, "c": 11.253}, "sites": [["Au", "4c", 0, 0.5, 0], ["Au", "4e", 0, 0, 0.2317], ["Sn", "4d", 0, 0.5, 0.25], ["Ge", "2a", 0, 0, 0], ["Bi", "2b", 0, 0, 0.5]], "relaxed_in": "r²SCAN", "starting_structure": "a calculated one from the Alexandria database"}, "ground_state": {"method": "r²SCAN", "program": "dft", "energy_above_hull_meV_per_atom": 91, "magnetic_order": "none"}, "notes_on_the_results": {"notes": ["The gradients are for atoms at rest. Vzz is the tensor's principal value of largest size. A coupling is the size of eQVzz/h, for the isotope's tabulated quadrupole moment Q (Stone, IAEA, INDC(NDS)-0833, 2021, and for Bi arXiv:2503.19488). A site's number counts its element's sites in the structure's order.", "By Löwdin's projections in the DFT code, Bi's p orbital along the axis of Vzz holds 1.04 electrons, and the two across it 1.09 each on average. These counts move charge from anions to cations, so they compare only between sites with like neighbours, and to about 0.03 electron. In our tests an imbalance of under 0.2 electron followed the gradient poorly.", "The gradient at Au1 and Au2 is less sure than the known error says. Those of linear gold(I) were 11 to 38% too small, and those of square-planar gold(III) up to 1.9 mm/s off, most of all where the measured one is near zero.", "At Au1, Au2, Sn and Ge, a coarser mesh of k-points may change the gradient by up to a quarter, or by 0.04 × 10²¹ V/m² where it is small.", "The remaining notes are on the crystal's structure and ground state.", "The crystal's relaxation began in space group Fmmm with 8 atoms in the primitive cell, and ended within 0.03 Å of the higher symmetry of space group I4/mmm."]}, "run_times": {"this_property": ["r²SCAN single point with electric field gradients (8 atoms, 2,000 k-points): 73 s on 4 vCPUs (Intel Xeon).", "r²SCAN single point with electric field gradients on a coarser k-mesh as a check (8 atoms, 1,024 k-points): 95 s on 4 vCPUs (Intel Xeon).", "r²SCAN single point (8 atoms, 432 k-points): 34 s on 4 vCPUs (AMD EPYC).", "Together these used 13 vCPU-minutes."]}}